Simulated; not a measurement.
{"formula": "Ti3NbN4", "space_group": "Pm-3m", "property": "vacancy", "of": {"defect": "Nb vacancy", "charge": 0}, "method": {"name": "r²SCAN supercell, relaxed in a fixed cell", "program": "dft", "known_error": "In 25 pure metals the vacancy's energy was 0.3 eV from the measured one on average and up to 1.1 eV off; no alloy or metallic compound was checked, and of magnetic compounds only two oxides, whose O vacancies were 0.3 and 0.9 eV too high."}, "notes": ["It is in a supercell of 72 atoms that repeats every 9.6 Å.", "In the compound the chemical potential of Nb is at most its element's, and wherever it is lower, the vacancy costs less by as much."], "structure": {"cell": {"a": 4.285}, "sites": [["Ti", "3c", 0, 0.5, 0.5], ["Nb", "1a", 0, 0, 0], ["N", "1b", 0.5, 0.5, 0.5], ["N", "3d", 0.5, 0, 0]], "relaxed_in": "r²SCAN", "starting_structure": "an ordered model of a disordered alloy, made by putting other elements into a structure from the Materials Project or the Crystallography Open Database and relaxing it with the learned potential PET-OMat"}, "values": {"formation_energy_with_its_atom_put_in_its_element_eV": 1.28, "the_same_with_no_atom_moved_eV": 2.29, "element_as": "bcc Nb (space group Im-3m)", "change_of_net_moment_muB": 0.0}, "ground_state": {"method": "r²SCAN", "program": "dft", "energy_above_hull_meV_per_atom": 61, "magnetic_order": "none"}, "notes_on_the_results": {"notes": ["Relaxing moves the nearest atoms: 6 N by 0.03 Å outwards on average.", "The final run's finer k-points raised the vacancy's energy by 0.09 eV, which is included. A learned potential (PET-OMat) gave DFT its first guess, and found no other low minimum by pushing the atoms around this vacancy."]}, "run_times": {"this_property": ["The learned potential PET-OMat, relaxations of a supercell with a vacancy (71 atoms, 1 defect position): 73 s on 16 vCPUs (AMD EPYC).", "r²SCAN relaxation in a fixed cell, 2 runs (3×3×3 k-mesh): 27 s (71 atoms, 6 steps) and 27 s (72 atoms, 5 steps) on 16 vCPUs (AMD EPYC).", "r²SCAN single point, 5 runs: from 16 s (71 atoms, 3×3×3 k-mesh) to 67 s (71 atoms, 6×6×6 k-mesh) on 16 vCPUs (AMD EPYC), summing to 2.7 min.", "r²SCAN single point (8 atoms, 243 k-points): 12 s on 4 vCPUs (AMD EPYC).", "Together these used 78 vCPU-minutes.", "Its runs, timed or not, include those on the perfect crystal, but not any shared ones behind its element's energy."]}}